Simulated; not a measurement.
{"material": "amorphous Ti₀.₈Ta₀.₂O₂.₁ on Si", "family": "amorphous insulators on silicon, germanium and other cubic channels", "design": {"channel": "Si", "host": "Ti", "guest": "Ta", "share": 0.2, "nitrogen": 0}, "what": "one periodic stack of amorphous Ti₀.₈Ta₀.₂O₂.₁ and Si(001), with two interfaces", "formula": "Ta8Ti32O100Si88", "method": "A stack is periodic, with two abrupt interfaces on Si(001), and has no native oxide, interlayer, hydrogen or fixed charge. The insulator has just enough extra anions to take the electrons of the faces' cut bonds. The insulator was melted and quenched between the faces by the learned potential PET-MAD, with every mass set to 25 u, under restraints that keep the channel whole, its back bonds free of anions, the anions apart and the film unpolarised. Then r²SCAN relaxed it for up to about eight steps at one k-point, with the channel's inner planes held, and lined up the two sides by the potentials at their atoms. The insulator's edges are medians over 6 cells of the glass alone, which PET-MAD quenched and r²SCAN relaxed. They are from PBE0 with 1/ε∞ of exact exchange, in one snapshot of PET-MAD's zero-point and 300 K vibrations. The channel's edges are HSE06's at r²SCAN's lattice, with the valence edge raised as spin–orbit coupling raises r²SCAN's. The code is our DFT code, but for the channel's lattice and spin–orbit shift and the glass's ε∞, which are VASP's.", "check_against_measurements": {"summary": "This method failed its check, against internal photoemission from one group on 12 channels and photoemission from seven groups on silicon. Between channels, a change in the insulator's conduction edge over the channel's valence edge was 0.68 eV off (root mean square), where 0.5 was allowed and predicting no change gives 0.70. A change of insulator was 0.69 eV off for electrons, against 0.64, and 0.87 for holes, against 0.92. Without silica, both were about twice as far off as predicting no change. Against internal photoemission, the conduction edges of insulators other than silica lay 0.5 eV too low on silicon, on average, and 0.5 eV too high on germanium. Barriers for holes were 0.7 eV too high on average, and Al₂O₃'s and HfO₂'s on silicon 0.9 to 2.3 eV too high. Nine of the alloy channels weren't compared, SiGe among them. The channel's gap, which the barrier for electrons subtracts, is unchecked, as are the density, the permittivity and the bonds.", "properties": {}}, "caveats": ["The potential feels no long-range field, and it sets where the ions near the interface end up, and so the interface's dipole. Melting eight pairs again in r²SCAN moved their mean barriers by up to 0.7 eV, and the standard errors leave that out.", "A stack has a gap if r²SCAN gives it over 0.3 eV at its one k-point. The others are averaged in, and the mean is unsound if they are the majority.", "By our own rule, a cell is partly crystallised if its cations' strongest Bragg peak is over half a perfect crystal's. Glassy ones have 0.15 to 0.4 of it, and some lie between.", "The hybrid's gaps of these glasses can miss those of real films by about 2 eV either way. Silica's is 9.9 eV against a measured 8.9 (Afanas'ev and Stesmans, 2000)."], "against_photoemission": "This very pair wasn't compared. In the check's TiO₂ on Si, the barrier for holes is 1.13 eV above one group's measured value. This design may miss by another amount.", "this_stack": {"electron_barrier_ev": 0.344, "hole_barrier_ev": 3.403, "r2scan_gap_at_one_k_point_ev": 0.063}, "mean_of_all_stacks": {"electron_barrier_ev": 0.343, "hole_barrier_ev": 3.406, "percent_with_a_gap": 50.0}, "partly_crystallised": false, "strongest_bragg_peak_of_the_cations": 0.309, "mean_atom_of_the_channel_faces": {"bonds_to_insulator_anions": 2.125, "bonds_to_insulator_cations": 0.062, "bonds_along_the_face": 0.0, "share_with_under_four_bonds": 0.0}, "largest_force_left_ev_angstrom": 0.104, "quench_ps": 14.1, "structure_from_learned_potential": {"lattice_angstrom": [[10.88, 0.0, 0.0], [0.0, 10.88, 0.0], [0.0, 0.0, 32.449]], "sites_fractional": [["Si", 0.9766, 0.9743, 0.4181], ["Si", 0.266, 0.2726, 0.4221], ["Si", 0.9944, 0.5537, 0.4414], ["Si", 0.2174, 0.7232, 0.4136], ["Si", 0.5187, 0.0217, 0.4163], ["Si", 0.7139, 0.2348, 0.4158], ["Si", 0.4798, 0.4692, 0.4171], ["Si", 0.7595, 0.7796, 0.4217], ["Si", 0.13, 0.37, 0.3766], ["Si", 0.3663, 0.126, 0.3782], ["Si", 0.1138, 0.869, 0.3742], ["Si", 0.3748, 0.6211, 0.3782], ["Si", 0.6138, 0.3693, 0.3719], ["Si", 0.873, 0.1283, 0.38], ["Si", 0.6241, 0.8775, 0.3759], ["Si", 0.868, 0.6198, 0.3841], ["Si", 0.999, 0.2496, 0.3368], ["Si", 0.246, 0.9974, 0.3359], ["Si", 0.9891, 0.7402, 0.3357], ["Si", 0.2493, 0.4985, 0.3354], ["Si", 0.4905, 0.2424, 0.3331], ["Si", 0.7519, 0.0028, 0.3354], ["Si", 0.4986, 0.7482, 0.3361], ["Si", 0.7494, 0.4994, 0.337], ["Si", 0.125, 0.125, 0.2934], ["Si", 0.375, 0.375, 0.2934], ["Si", 0.125, 0.625, 0.2934], ["Si", 0.375, 0.875, 0.2934], ["Si", 0.625, 0.125, 0.2934], ["Si", 0.875, 0.375, 0.2934], ["Si", 0.625, 0.625, 0.2934], ["Si", 0.875, 0.875, 0.2934], ["Si", 0.0, 0.0, 0.2515], ["Si", 0.25, 0.25, 0.2515], ["Si", 0.0, 0.5, 0.2515], ["Si", 0.25, 0.75, 0.2515], ["Si", 0.5, 0.0, 0.2515], ["Si", 0.75, 0.25, 0.2515], ["Si", 0.5, 0.5, 0.2515], ["Si", 0.75, 0.75, 0.2515], ["Si", 0.125, 0.375, 0.2096], ["Si", 0.375, 0.125, 0.2096], ["Si", 0.125, 0.875, 0.2096], ["Si", 0.375, 0.625, 0.2096], ["Si", 0.625, 0.375, 0.2096], ["Si", 0.875, 0.125, 0.2096], ["Si", 0.625, 0.875, 0.2096], ["Si", 0.875, 0.625, 0.2096], ["Si", 0.0, 0.25, 0.1676], ["Si", 0.25, 0.0, 0.1676], ["Si", 0.0, 0.75, 0.1676], ["Si", 0.25, 0.5, 0.1676], ["Si", 0.5, 0.25, 0.1676], ["Si", 0.75, 0.0, 0.1676], ["Si", 0.5, 0.75, 0.1676], ["Si", 0.75, 0.5, 0.1676], ["Si", 0.125, 0.125, 0.1257], ["Si", 0.375, 0.375, 0.1257], ["Si", 0.125, 0.625, 0.1257], ["Si", 0.375, 0.875, 0.1257], ["Si", 0.625, 0.125, 0.1257], ["Si", 0.875, 0.375, 0.1257], ["Si", 0.625, 0.625, 0.1257], ["Si", 0.875, 0.875, 0.1257], ["Si", 0.0027, 0.0008, 0.0815], ["Si", 0.2502, 0.2486, 0.085], ["Si", 0.9905, 0.5041, 0.0838], ["Si", 0.2557, 0.7483, 0.0824], ["Si", 0.5019, 0.9978, 0.088], ["Si", 0.7516, 0.2512, 0.0825], ["Si", 0.5007, 0.5014, 0.0813], ["Si", 0.7521, 0.7469, 0.0824], ["Si", 0.1309, 0.3866, 0.0493], ["Si", 0.3794, 0.1182, 0.0474], ["Si", 0.1319, 0.8752, 0.0404], ["Si", 0.3845, 0.63, 0.0367], ["Si", 0.6244, 0.3731, 0.0393], ["Si", 0.8811, 0.1315, 0.0391], ["Si", 0.6244, 0.8802, 0.0457], ["Si", 0.8697, 0.6227, 0.0365], ["Si", 0.947, 0.2489, 0.9811], ["Si", 0.2794, 0.9872, 0.0012], ["Si", 0.0315, 0.7243, 0.0011], ["Si", 0.2316, 0.5135, 0.0029], ["Si", 0.5174, 0.2164, 0.0038], ["Si", 0.728, 0.0192, 0.0035], ["Si", 0.4922, 0.7903, 0.9974], ["Si", 0.759, 0.4742, 0.9931], ["Ti", 0.9567, 0.6711, 0.6044], ["O", 0.56, 0.7688, 0.6575], ["O", 0.8942, 0.1719, 0.9404], ["O", 0.5723, 0.6028, 0.7255], ["O", 0.9611, 0.9828, 0.7054], ["O", 0.627, 0.1233, 0.9887], ["O", 0.299, 0.6111, 0.678], ["O", 0.7235, 0.8797, 0.8228], ["Ti", 0.8721, 0.0202, 0.657], ["O", 0.3141, 0.7698, 0.6098], ["Ti", 0.7131, 0.3144, 0.822], ["O", 0.2685, 0.2604, 0.8933], ["O", 0.9846, 0.625, 0.6567], ["O", 0.8692, 0.3782, 0.9801], ["O", 0.2645, 0.8012, 0.4531], ["Ti", 0.0208, 0.7472, 0.9038], ["O", 0.6505, 0.3047, 0.6109], ["O", 0.3205, 0.0801, 0.7533], ["O", 0.2775, 0.7544, 0.8218], ["O", 0.0881, 0.3638, 0.5425], ["O", 0.1299, 0.6155, 0.9887], ["O", 0.1386, 0.2572, 0.6171], ["O", 0.0753, 0.7795, 0.5904], ["Ti", 0.4179, 0.5838, 0.7731], ["O", 0.242, 0.0789, 0.9631], ["Ti", 0.681, 0.6824, 0.8273], ["O", 0.5452, 0.3407, 0.5309], ["O", 0.3964, 0.7657, 0.737], ["O", 0.5447, 0.6908, 0.7994], ["O", 0.0472, 0.1104, 0.5449], ["Ti", 0.6929, 0.8554, 0.9215], ["O", 0.6295, 0.8292, 0.5601], ["Ti", 0.6104, 0.7296, 0.5142], ["O", 0.3793, 0.8842, 0.9851], ["O", 0.0624, 0.1232, 0.7667], ["O", 0.6797, 0.4015, 0.774], ["O", 0.1274, 0.6154, 0.4312], ["O", 0.7303, 0.1406, 0.6787], ["O", 0.859, 0.8379, 0.8909], ["O", 0.9513, 0.3644, 0.7352], ["Ti", 0.0834, 0.4132, 0.5938], ["O", 0.3823, 0.5244, 0.8245], ["O", 0.4883, 0.3994, 0.8903], ["O", 0.6808, 0.513, 0.9502], ["O", 0.186, 0.8576, 0.679], ["O", 0.6652, 0.7053, 0.8855], ["O", 0.1942, 0.7278, 0.9025], ["O", 0.9073, 0.0705, 0.8557], ["O", 0.2104, 0.5171, 0.6026], ["O", 0.7912, 0.6977, 0.6073], ["Ti", 0.0681, 0.4806, 0.8608], ["Ti", 0.2271, 0.7268, 0.7154], ["O", 0.5823, 0.776, 0.9573], ["O", 0.3871, 0.2556, 0.5957], ["O", 0.8718, 0.8754, 0.4321], ["Ta", 0.1114, 0.7606, 0.8005], ["O", 0.444, 0.0993, 0.6606], ["O", 0.101, 0.3728, 0.8169], ["Ta", 0.8856, 0.2211, 0.8852], ["O", 0.4683, 0.9648, 0.4595], ["O", 0.6186, 0.9755, 0.8912], ["Ti", 0.0578, 0.1125, 0.5987], ["Ti", 0.5668, 0.0974, 0.6986], ["O", 0.4461, 0.7495, 0.5111], ["O", 0.8398, 0.5835, 0.7203], ["O", 0.4432, 0.6366, 0.9004], ["Ti", 0.8747, 0.7428, 0.7489], ["Ti", 0.6096, 0.0022, 0.8357], ["O", 0.6562, 0.5768, 0.5288], ["O", 0.752, 0.3976, 0.685], ["O", 0.7388, 0.8064, 0.7233], ["O", 0.5625, 0.5058, 0.4574], ["Ti", 0.5737, 0.7745, 0.7119], ["Ti", 0.1417, 0.0937, 0.4968], ["O", 0.2265, 0.4955, 0.8787], ["Ti", 0.6967, 0.4904, 0.729], ["O", 0.0915, 0.2691, 0.9713], ["O", 0.8963, 0.1609, 0.6233], ["Ta", 0.1198, 0.0187, 0.7257], ["O", 0.9745, 0.5388, 0.5713], ["O", 1.0, 0.3443, 0.8884], ["Ti", 0.9642, 0.457, 0.5139], ["Ti", 0.3351, 0.608, 0.622], ["O", 0.6474, 0.158, 0.8185], ["Ta", 0.3008, 0.1893, 0.6426], ["O", 0.4312, 0.2444, 0.9638], ["O", 0.2228, 0.0378, 0.6086], ["O", 0.3932, 0.2703, 0.8162], ["O", 0.4191, 0.4287, 0.7476], ["O", 0.4622, 0.9574, 0.8136], ["O", 0.329, 0.3305, 0.6741], ["Ti", 0.3029, 0.6555, 0.87], ["O", 0.0677, 0.6095, 0.8193], ["O", 0.9517, 0.8614, 0.7856], ["Ti", 0.3553, 0.376, 0.8587], ["O", 0.2052, 0.8819, 0.758], ["O", 0.0083, 0.9677, 0.6268], ["O", 0.9264, 0.3865, 0.635], ["O", 0.8746, 0.282, 0.8152], ["Ti", 0.3598, 0.8767, 0.4888], ["O", 0.9769, 0.5935, 0.8933], ["O", 0.6216, 0.1231, 0.4297], ["O", 0.5321, 0.9503, 0.7283], ["O", 0.7489, 0.9324, 0.6361], ["O", 0.5222, 0.2094, 0.7335], ["O", 0.9414, 0.6077, 0.4859], ["Ti", 0.388, 0.9314, 0.7652], ["Ta", 0.2602, 0.2529, 0.9496], ["Ti", 0.263, 0.4416, 0.7138], ["O", 0.0091, 0.4126, 0.4594], ["O", 0.8121, 0.6632, 0.793], ["O", 0.734, 0.2945, 0.8811], ["O", 0.6897, 0.7565, 0.4655], ["O", 0.2562, 0.9869, 0.5143], ["O", 0.2753, 0.4259, 0.9651], ["Ta", 0.9455, 0.4734, 0.6861], ["O", 0.1824, 0.1189, 0.6853], ["Ta", 0.5908, 0.5423, 0.9007], ["O", 0.2149, 0.3141, 0.7485], ["Ti", 0.7776, 0.2779, 0.6436], ["O", 0.7671, 0.9421, 0.9624], ["Ti", 0.3738, 0.2527, 0.7623], ["Ti", 0.67, 0.8038, 0.6131], ["Ti", 0.5091, 0.3616, 0.5862], ["O", 0.2524, 0.5885, 0.7534], ["O", 0.4684, 0.5148, 0.6043], ["O", 0.6685, 0.509, 0.8482], ["Ti", 0.8931, 0.9116, 0.8412], ["Ti", 0.1821, 0.8722, 0.6209], ["O", 0.2169, 0.2107, 0.4648], ["O", 0.3744, 0.3717, 0.4336], ["O", 0.0435, 0.0207, 0.4603], ["O", 0.817, 0.3933, 0.5252], ["Ta", 0.6607, 0.4231, 0.4994], ["O", 0.054, 0.8432, 0.851], ["O", 0.9909, 0.7838, 0.9573], ["O", 0.0569, 0.7123, 0.74], ["O", 0.7269, 0.3167, 0.4575], ["Ti", 0.0247, 0.2889, 0.7776], ["O", 0.1151, 0.4529, 0.6882]]}, "structure_after_r2scan": {"lattice_angstrom": [[10.88, 0.0, 0.0], [0.0, 10.88, 0.0], [0.0, 0.0, 32.449]], "sites_fractional": [["Si", 0.9786, 0.9783, 0.4177], ["Si", 0.2687, 0.277, 0.4216], ["Si", 0.9961, 0.5614, 0.4403], ["Si", 0.2205, 0.7258, 0.4131], ["Si", 0.5198, 0.0248, 0.4155], ["Si", 0.7139, 0.2373, 0.4167], ["Si", 0.4814, 0.473, 0.4162], ["Si", 0.7599, 0.7872, 0.4216], ["Si", 0.1286, 0.3729, 0.3766], ["Si", 0.3672, 0.1287, 0.3781], ["Si", 0.116, 0.8725, 0.3745], ["Si", 0.3773, 0.6246, 0.3778], ["Si", 0.6157, 0.3708, 0.3721], ["Si", 0.8739, 0.1325, 0.3807], ["Si", 0.6246, 0.8812, 0.3751], ["Si", 0.8665, 0.6254, 0.3842], ["Si", 0.9998, 0.2509, 0.3365], ["Si", 0.2474, 0.9991, 0.3357], ["Si", 0.9908, 0.7428, 0.3358], ["Si", 0.2507, 0.4997, 0.3354], ["Si", 0.4923, 0.2442, 0.3331], ["Si", 0.7543, 0.0057, 0.3353], ["Si", 0.5005, 0.7501, 0.3355], ["Si", 0.7506, 0.5009, 0.3369], ["Si", 0.125, 0.125, 0.2934], ["Si", 0.375, 0.375, 0.2934], ["Si", 0.125, 0.625, 0.2934], ["Si", 0.375, 0.875, 0.2934], ["Si", 0.625, 0.125, 0.2934], ["Si", 0.875, 0.375, 0.2934], ["Si", 0.625, 0.625, 0.2934], ["Si", 0.875, 0.875, 0.2934], ["Si", 0.0, 0.0, 0.2515], ["Si", 0.25, 0.25, 0.2515], ["Si", 0.0, 0.5, 0.2515], ["Si", 0.25, 0.75, 0.2515], ["Si", 0.5, 0.0, 0.2515], ["Si", 0.75, 0.25, 0.2515], ["Si", 0.5, 0.5, 0.2515], ["Si", 0.75, 0.75, 0.2515], ["Si", 0.125, 0.375, 0.2096], ["Si", 0.375, 0.125, 0.2096], ["Si", 0.125, 0.875, 0.2096], ["Si", 0.375, 0.625, 0.2096], ["Si", 0.625, 0.375, 0.2096], ["Si", 0.875, 0.125, 0.2096], ["Si", 0.625, 0.875, 0.2096], ["Si", 0.875, 0.625, 0.2096], ["Si", 0.0, 0.25, 0.1676], ["Si", 0.25, 0.0, 0.1676], ["Si", 0.0, 0.75, 0.1676], ["Si", 0.25, 0.5, 0.1676], ["Si", 0.5, 0.25, 0.1676], ["Si", 0.75, 0.0, 0.1676], ["Si", 0.5, 0.75, 0.1676], ["Si", 0.75, 0.5, 0.1676], ["Si", 0.125, 0.125, 0.1257], ["Si", 0.375, 0.375, 0.1257], ["Si", 0.125, 0.625, 0.1257], ["Si", 0.375, 0.875, 0.1257], ["Si", 0.625, 0.125, 0.1257], ["Si", 0.875, 0.375, 0.1257], ["Si", 0.625, 0.625, 0.1257], ["Si", 0.875, 0.875, 0.1257], ["Si", 0.0028, 0.0001, 0.0816], ["Si", 0.2505, 0.2486, 0.0854], ["Si", 0.9914, 0.5038, 0.084], ["Si", 0.2552, 0.7492, 0.082], ["Si", 0.5019, 0.9979, 0.0881], ["Si", 0.7523, 0.2498, 0.0829], ["Si", 0.5008, 0.5016, 0.0816], ["Si", 0.7516, 0.7473, 0.0829], ["Si", 0.1321, 0.3864, 0.0493], ["Si", 0.379, 0.1188, 0.0477], ["Si", 0.1311, 0.8764, 0.0395], ["Si", 0.385, 0.6302, 0.0367], ["Si", 0.6243, 0.3716, 0.0404], ["Si", 0.8816, 0.1309, 0.0393], ["Si", 0.6254, 0.8808, 0.0461], ["Si", 0.8694, 0.623, 0.0371], ["Si", 0.9504, 0.2483, 0.982], ["Si", 0.2808, 0.9887, 0.0011], ["Si", 0.0304, 0.7229, 0.0011], ["Si", 0.2317, 0.5139, 0.0031], ["Si", 0.5186, 0.2158, 0.0045], ["Si", 0.7284, 0.02, 0.004], ["Si", 0.4917, 0.7918, 0.9989], ["Si", 0.762, 0.4716, 0.9956], ["Ti", 0.9679, 0.6823, 0.6055], ["O", 0.583, 0.7714, 0.6566], ["O", 0.9011, 0.1749, 0.941], ["O", 0.5928, 0.6109, 0.7278], ["O", 0.9796, 0.9971, 0.7054], ["O", 0.6259, 0.1217, 0.9885], ["O", 0.3284, 0.6176, 0.6787], ["O", 0.7309, 0.8911, 0.8244], ["Ti", 0.8913, 0.0333, 0.6576], ["O", 0.3299, 0.7801, 0.6117], ["Ti", 0.7072, 0.3272, 0.8294], ["O", 0.2765, 0.2602, 0.8933], ["O", 0.9787, 0.6374, 0.6582], ["O", 0.8741, 0.3792, 0.9821], ["O", 0.263, 0.7961, 0.4549], ["Ti", 0.0212, 0.7439, 0.9032], ["O", 0.6698, 0.3185, 0.6107], ["O", 0.3364, 0.0865, 0.7455], ["O", 0.2883, 0.7598, 0.8283], ["O", 0.0969, 0.3788, 0.5408], ["O", 0.1285, 0.6143, 0.989], ["O", 0.1571, 0.2686, 0.6147], ["O", 0.0924, 0.7858, 0.5936], ["Ti", 0.4435, 0.587, 0.777], ["O", 0.2459, 0.0799, 0.9628], ["Ti", 0.695, 0.6894, 0.8311], ["O", 0.5545, 0.3518, 0.531], ["O", 0.4205, 0.7821, 0.7345], ["O", 0.5593, 0.6992, 0.8027], ["O", 0.0572, 0.1221, 0.5445], ["Ti", 0.6935, 0.8533, 0.9232], ["O", 0.6382, 0.8482, 0.5599], ["Ti", 0.6143, 0.7452, 0.5154], ["O", 0.3802, 0.8853, 0.9852], ["O", 0.0892, 0.1218, 0.7676], ["O", 0.688, 0.4066, 0.777], ["O", 0.1313, 0.6136, 0.4277], ["O", 0.7484, 0.1525, 0.6775], ["O", 0.8605, 0.8356, 0.8905], ["O", 0.9671, 0.3428, 0.7289], ["Ti", 0.0958, 0.4238, 0.5931], ["O", 0.3978, 0.5237, 0.8269], ["O", 0.5023, 0.3896, 0.8877], ["O", 0.6833, 0.5119, 0.9533], ["O", 0.2005, 0.8753, 0.6808], ["O", 0.6694, 0.7017, 0.8892], ["O", 0.1939, 0.7155, 0.9048], ["O", 0.9075, 0.0741, 0.8587], ["O", 0.2191, 0.5294, 0.6047], ["O", 0.8033, 0.7119, 0.602], ["Ti", 0.0697, 0.4803, 0.8588], ["Ti", 0.2417, 0.732, 0.7175], ["O", 0.5811, 0.7766, 0.9586], ["O", 0.4047, 0.2687, 0.596], ["O", 0.8734, 0.8806, 0.4322], ["Ta", 0.1285, 0.7714, 0.8027], ["O", 0.4604, 0.1118, 0.6598], ["O", 0.0864, 0.378, 0.8139], ["Ta", 0.8885, 0.2329, 0.8856], ["O", 0.4671, 0.9627, 0.4578], ["O", 0.6107, 0.9679, 0.8938], ["Ti", 0.0755, 0.1219, 0.5986], ["Ti", 0.5875, 0.1068, 0.6968], ["O", 0.4488, 0.759, 0.5141], ["O", 0.8641, 0.5751, 0.7291], ["O", 0.4476, 0.6233, 0.904], ["Ti", 0.8919, 0.7446, 0.7519], ["Ti", 0.6125, 0.007, 0.839], ["O", 0.655, 0.5907, 0.5282], ["O", 0.7649, 0.4098, 0.685], ["O", 0.7605, 0.8046, 0.724], ["O", 0.5651, 0.5137, 0.4559], ["Ti", 0.5933, 0.78, 0.7112], ["Ti", 0.1459, 0.0983, 0.4962], ["O", 0.2299, 0.4891, 0.8756], ["Ti", 0.7114, 0.4915, 0.7322], ["O", 0.0962, 0.2686, 0.9741], ["O", 0.9175, 0.1734, 0.6236], ["Ta", 0.1448, 0.0227, 0.7237], ["O", 0.9849, 0.5501, 0.5719], ["O", 0.0138, 0.3461, 0.8902], ["Ti", 0.9718, 0.4721, 0.5138], ["Ti", 0.35, 0.6181, 0.6224], ["O", 0.6444, 0.1649, 0.8274], ["Ta", 0.3176, 0.2036, 0.6433], ["O", 0.4325, 0.2497, 0.965], ["O", 0.2396, 0.0474, 0.6083], ["O", 0.3958, 0.2728, 0.8132], ["O", 0.4428, 0.433, 0.7493], ["O", 0.4734, 0.9646, 0.8106], ["O", 0.3428, 0.3415, 0.6751], ["Ti", 0.3075, 0.6507, 0.8724], ["O", 0.0836, 0.619, 0.8189], ["O", 0.9649, 0.8674, 0.7876], ["Ti", 0.3642, 0.3721, 0.8578], ["O", 0.2268, 0.8885, 0.7601], ["O", 0.0254, 0.9777, 0.6264], ["O", 0.9487, 0.3975, 0.6361], ["O", 0.861, 0.2899, 0.8243], ["Ti", 0.3601, 0.8781, 0.4887], ["O", 0.9728, 0.5936, 0.8896], ["O", 0.622, 0.1249, 0.4305], ["O", 0.5602, 0.9591, 0.7255], ["O", 0.7678, 0.9421, 0.6367], ["O", 0.546, 0.2165, 0.7327], ["O", 0.9553, 0.6226, 0.4852], ["Ti", 0.4099, 0.9429, 0.7607], ["Ta", 0.2626, 0.2553, 0.9496], ["Ti", 0.2915, 0.4705, 0.7151], ["O", 0.0048, 0.421, 0.4588], ["O", 0.8268, 0.6734, 0.798], ["O", 0.7389, 0.3127, 0.8892], ["O", 0.6894, 0.7669, 0.4654], ["O", 0.2598, 0.991, 0.5137], ["O", 0.2736, 0.429, 0.9643], ["Ta", 0.9635, 0.4802, 0.6886], ["O", 0.1922, 0.1327, 0.6834], ["Ta", 0.5975, 0.5357, 0.9025], ["O", 0.2294, 0.3261, 0.7476], ["Ti", 0.7966, 0.2912, 0.6441], ["O", 0.7702, 0.9412, 0.9634], ["Ti", 0.3929, 0.2648, 0.758], ["Ti", 0.6862, 0.8183, 0.6122], ["Ti", 0.5262, 0.3735, 0.5867], ["O", 0.283, 0.6059, 0.7575], ["O", 0.4819, 0.5265, 0.6036], ["O", 0.6771, 0.5143, 0.8494], ["Ti", 0.9005, 0.9179, 0.8427], ["Ti", 0.1981, 0.8843, 0.6229], ["O", 0.2199, 0.2164, 0.4646], ["O", 0.376, 0.3771, 0.4334], ["O", 0.0463, 0.0248, 0.4599], ["O", 0.8215, 0.4142, 0.5244], ["Ta", 0.6645, 0.4358, 0.4984], ["O", 0.0624, 0.8479, 0.8538], ["O", 0.9877, 0.7783, 0.9569], ["O", 0.0743, 0.7219, 0.7417], ["O", 0.7279, 0.3193, 0.4585], ["Ti", 0.0734, 0.2912, 0.7676], ["O", 0.1298, 0.4858, 0.6955]]}, "definitions": "The barrier for holes is the channel's valence edge less the insulator's, and that for electrons is the insulator's conduction edge less the channel's. By our own rule, the glass's valence edge passes over one filled level for every 20 anions, which in oxides usually puts it 0.2 to 0.7 eV under the highest, and with nitrogen can put it further. Its conduction edge passes over up to as many empty levels that are spread over fewer than ten atoms.", "run_times": ["r²SCAN and HSE06 on the channel's crystal in our DFT code (8 atoms): 26 s on 16 vCPUs (Intel Xeon).", "melt, quench and vibrations of the glass with PET-MAD, 6 runs (93 atoms): 1,829 to 2,070 s each on 4 vCPUs (AMD EPYC).", "r²SCAN relaxation of the glass in our DFT code, 6 runs (93 atoms): 192 to 493 s each on 16 vCPUs (AMD EPYC, Intel Xeon).", "levels of the glass in our DFT code, once with HSE06 and twice with dielectric-dependent PBE0, 6 runs (93 atoms): 245 to 669 s each on 16 vCPUs (AMD EPYC, Intel Xeon).", "melt and quench of the insulator on the channel with PET-MAD, 10 runs (228 atoms): 620 to 2,081 s each on 16 vCPUs (AMD EPYC, Intel Xeon).", "r²SCAN relaxation of the stack in our DFT code, 10 runs (228 atoms): 152 to 495 s each on 16 vCPUs (AMD EPYC, Intel Xeon)."]}